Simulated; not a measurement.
{"formula": "Tl3Pm2TmSe6", "space_group": "C2/m", "property": "relaxed structure and formation energy", "method": {"name": "r²SCAN+rVV10", "program": "our DFT code"}, "notes": ["A learned potential took the relaxation's first steps, and DFT finished it. No distortion of lower symmetry was looked for, except any that an order of spins or orbitals brings, so the crystal may be unstable against one.", "The values with spin–orbit coupling rest on a further run, with no atom moved. All the others leave it out. In our tests on six compounds, our DFT code and VASP differed by 0.01 eV per atom on average in the coupling's effect on the formation energy.", "The hull is built from a list of measured and predicted phases of these elements, in the same method. Most of those were relaxed by a learned potential and then loosely by DFT, which in a few left the potential's cell as it was.", "The density takes Pm's mass number as 145.", "A label such as Tl1 counts that element's sites, in the structure's order.", "The formation energy is relative to hcp Tl, double hcp Pm, hcp Tm (taken without spin, though weak 5d moments would lower that metal by about 25 meV per atom in r²SCAN with 4f frozen) and trigonal Se.", "Our list of phases has no other structure of this formula, so none was compared.", "Pm and Tm are calculated as trivalent, with their 4f electrons held in the core, so those moments and levels are left out. Their PAW files are pslibrary's, regenerated with an added f projector that was set by agreement with VASP.", "Holding 4f in the core leaves false steps in formation energy from one lanthanide to the next. The energy above the hull mostly cancels these steps. A frozen 4f shell overstates the lanthanides' contraction. In our r²SCAN tests against measured cells, insulators' volumes were typically 2% too large with Pr or Nd and 1 to 2% too small with Dy to Tm, against 0.5% too large with Y, La or Lu. Tm's empty 4f level may really lie below the conduction band, and narrow the gap.", "Promethium has no stable isotope, so this crystal is radioactive.", "The gap in r²SCAN+rVV10 is typically 20 to 30% too narrow, by our tests.", "Its values with spin–orbit coupling are our DFT code's without it, plus the changes that VASP finds in r²SCAN, since our DFT code can't add it with our PAW files that hold 4f electrons in the core."], "structure": {"cell": {"a": 7.259, "b": 12.565, "c": 8.052, "beta": 107.47}, "sites": [["Tl", "2a", 0, 0, 0], ["Tl", "4g", 0, 0.3309, 0], ["Pm", "4h", 0, 0.1664, 0.5], ["Tm", "2d", 0, 0.5, 0.5], ["Se", "4i", 0.2473, 0, 0.7108], ["Se", "8j", 0.2306, 0.3386, 0.7078]], "relaxed_in": "r²SCAN+rVV10", "before_relaxation": {"source": "a calculated one from the Alexandria database", "space_group": "C2/m", "cell": {"a": 7.35, "b": 12.726, "c": 8.144, "beta": 107.51}, "sites": [["Tl", "2a", 0, 0, 0], ["Tl", "4g", 0, 0.3314, 0], ["Pm", "4h", 0, 0.1665, 0.5], ["Tm", "2d", 0, 0.5, 0.5], ["Se", "4i", 0.2458, 0, 0.7082], ["Se", "8j", 0.2305, 0.3382, 0.7059]]}}, "values": {"formation_energy_eV_per_atom": -1.591, "energy_above_hull_meV_per_atom": 3, "band_gap_eV": 1.36, "gap_is_direct": false, "least_direct_gap_eV": 1.9, "density_g_per_cm3": 7.33, "volume_Å3_per_atom": 29.19, "magnetic_order_without_4f_moments": "none", "formation_energy_with_spin_orbit_eV_per_atom": -1.557, "band_gap_with_spin_orbit_eV": 1.3, "least_direct_gap_with_spin_orbit_eV": 1.73, "dimensions_of_bonding": 3, "is_polar": false, "nearest_neighbours_Å": {"Tm–Se": 2.83, "Pm–Se": 2.93, "Tl–Se": 3.27}, "neighbours": {"Tl1": "6 Se (4 at 3.27 and 2 at 3.34 Å) [TlSe₆ octahedron, angles 77 to 103°]", "Tl2": "6 Se (2 at 3.27, 2 at 3.28 and 2 at 3.34 Å) [TlSe₆ octahedron, angles 77 to 102°]", "Pm": "6 Se (4 at 2.93 and 2 at 2.94 Å) [PmSe₆ octahedron, angles 85 to 93°]", "Tm": "6 Se (4 at 2.83 and 2 at 2.85 Å) [TmSe₆ octahedron]", "Se1": "1 Tm at 2.85 Å, 2 Pm at 2.94 Å and 3 Tl (2 at 3.28 and 1 at 3.34 Å)", "Se2": "1 Tm at 2.83 Å, 2 Pm at 2.93 Å and 3 Tl (2 at 3.27 and 1 at 3.34 Å)"}, "lowest_mixture_of_other_formulas": [{"formula": "TlPmSe2", "space_group": "R-3m", "share_of_atoms": 0.667, "formation_energy_eV_per_atom": -1.593, "structure_is_by_analogy": true}, {"formula": "TlTmSe2", "space_group": "R-3m", "share_of_atoms": 0.333, "formation_energy_eV_per_atom": -1.597, "structure_is_from": "the Materials Project"}], "energy_above_that_mixture_meV_per_atom": 3}, "notes_on_the_results": {"notes": ["Through its 6 Se, each Tl shares edges with 6 Tl, 4 Pm and 2 Tm, and corners with 4 Pm and 2 Tm. Through its 6 Se, Pm shares edges with 6 Tl, 3 Pm and 3 Tm, and corners with 6 Tl. Through its 6 Se, Tm shares edges with 6 Tl and 6 Pm, and corners with 6 Tl.", "No moments survive from a start with parallel spins.", "The band gap is indirect, from the zone-boundary point k = (0, 0, 0.5) to a point near k = (0.34, 1, −0.43). The least direct gap lies at the zone-boundary point k = (0, 0, 0.5). Here k is in the reciprocal axes of the conventional cell.", "In VASP's r²SCAN, the gap with spin–orbit coupling is 1.36 eV, against 1.42 eV without it."], "on_the_method": {"known_error": "On compounds with a large volume per atom in our tests, it missed measured formation enthalpies by 0.06 eV per atom and volumes by 1.7% on average. Its competing phases and elements may have used any of our builds. Put on one zero, their energies agreed within 0.13 meV per atom in nine of ten, but about one magnetic run in fifty ended in another state."}}, "run_times": {"relaxation_and_ground_state": ["The learned potential PET-OMat, first guess at the structure, which DFT may not use (12 atoms): 6 s on 4 vCPUs (Intel Xeon).", "Our DFT code, r²SCAN+rVV10 single point (12 atoms, 24 k-points, spin-polarised): 44 s on 4 vCPUs (Intel Xeon).", "Our DFT code, r²SCAN+rVV10 relaxation, 2 runs (12 atoms): 9 s (24 k-points, 6 steps) and 28 s (108 k-points, 3 steps) on 16 vCPUs (Intel Xeon).", "Our DFT code, r²SCAN+rVV10 single point with band energies, 2 runs (12 atoms, 24 k-points): 13 s (bands at 51 k-points) and 19 s (bands at 77 k-points) on 16 vCPUs (Intel Xeon)."]}}